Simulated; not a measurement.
{"formula": "BiN2F3", "space_group": "P2_1/m", "property": "orbital make-up of the electronic states", "method": {"name": "r²SCAN+rVV10, with Löwdin's projections of the states", "program": "our DFT code", "known_error": "In our tests on 61 crystals, our DFT code and VASP agreed within 0.05 eV on a centre and 1 point on a share nine times in ten, but another choice of orbitals often changes a share by 10 to 60% of itself, and typically moves a centre by 0.1 eV, or by 0.3 for an early metal's d and 0.7 for a metal's p."}, "notes": ["Our DFT code projects the states on free atoms' orbitals, made orthogonal by Löwdin's method, and our own script averages over energy, so counts and shares are approximate.", "A shell's centre is the mean energy of the middle 80% of its filled states, over all its element's atoms, and its marks are the means around their 10% and 90% points. Its count includes its share of the bonds, so a formally empty shell has one too.", "What a shell has below the lowest energy that is counted, as in the 2s bands of N, O and F, is left out, so its count can be short.", "Energies are from the valence-band top, and states are counted down to −12 eV, or −17 for Bi 6s. A shell may have gaps between its marks, so its centre is a mean and needn't be a level. Weight in a distant band can pull a mark far out, and the centre too.", "The shares of the highest filled and the lowest empty state are means over any states that are degenerate with them. Those within 0.3 eV can differ, since a flatter band nearby can outweigh that state.", "The rest of the states lies in shells that aren't named, such as most elements' outer s, or in no orbital, as between the atoms.", "These states are calculated without spin–orbit coupling, which would split Bi 6p.", "The remaining notes are on the crystal's structure and ground state.", "Without spin–orbit coupling, the gap in r²SCAN+rVV10 of a compound of Pb, Bi or Po can be far wider than the real one, as it is in PbTe and Bi₂Te₃.", "With spin–orbit coupling a gap in r²SCAN+rVV10 is usually too narrow, so it needn't be nearer the real one than the gap without."], "caution": "The crystal's structure or ground state is in some doubt; see the notes after the results.", "values": {"filled_shells": {"Bi 6s": {"electrons_per_atom": 1.8, "centre_eV": -6.71, "lower_mark_eV": -9.0, "upper_mark_eV": -0.3}, "Bi 6p": {"electrons_per_atom": 1.0, "centre_eV": -3.34, "lower_mark_eV": -4.5, "upper_mark_eV": -0.8}, "N 2p": {"electrons_per_atom": 3.0, "centre_eV": -4.07, "lower_mark_eV": -5.9, "upper_mark_eV": -2.7}, "F 2p": {"electrons_per_atom": 5.6, "centre_eV": -2.21, "lower_mark_eV": -4.2, "upper_mark_eV": -1.0}}, "shares_within_0.3_eV_of_the_valence_band_top_percent": {"F 2p": 65, "Bi 6s": 23, "Bi 6p": 10, "N 2p": 1, "the rest": 2}, "shares_within_0.3_eV_of_the_conduction_band_bottom_percent": {"Bi 6p": 43, "N 2p": 43, "F 2p": 5, "Bi 6s": 1, "the rest": 9}, "shares_of_the_highest_filled_state_percent": {"F 2p": 61, "Bi 6s": 24, "Bi 6p": 13, "N 2p": 1, "the rest": 2}, "shares_of_the_lowest_empty_state_percent": {"Bi 6p": 48, "N 2p": 38, "F 2p": 4, "Bi 6s": 1, "the rest": 9}}, "structure": {"cell": {"a": 4.421, "b": 7.145, "c": 6.659, "beta": 86.03}, "sites": [["Bi", "2e", -0.0869, 0.25, 0.0629], ["N", "2e", 0.257, 0.25, 0.4631], ["N", "2e", 0.4801, 0.25, 0.5246], ["F", "2e", 0.399, 0.25, -0.0042], ["F", "4f", -0.0654, 0.0556, 0.8206]], "relaxed_in": "r²SCAN+rVV10", "starting_structure": "a calculated one from the Alexandria database"}, "ground_state": {"method": "r²SCAN+rVV10", "program": "our DFT code", "energy_above_hull_meV_per_atom": 102, "magnetic_order": "none"}, "notes_on_the_results": {"notes": ["The remaining notes are on the crystal's structure and ground state.", "The crystal's relaxation moved far from the starting structure."]}, "run_times": {"this_property": ["Our DFT code, r²SCAN+rVV10 single point with density of states (12 atoms, 96 k-points, 936-point k-mesh for the density of states): 22 s on 16 vCPUs (AMD EPYC)."]}}